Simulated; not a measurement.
{"series": "Adatoms on Ta(110) with Ag in a quarter of its top layer", "what_changes": "the adatom", "about": "These values are gathered from the members' own records, and the series may have further members that aren't given here. A pair of members is compared in the methods that have both. The methods disagree on it if two put it in opposite orders, each by more than any stated margin, and it's otherwise too close to tell if one is within that margin. Signs are counted likewise. A percentage is null where the mean size is within the margin. Agreement between methods doesn't show that they're right.", "quantities": [{"quantity": "barrier for hopping, in the easiest direction, in eV", "methods_and_checks": ["Plane-wave PAW in the DFT code. Sites and paths were searched on a learned potential that was corrected to each member's first method, and were converged in every semilocal one, while any hybrid's values are single points. A barrier for hopping is the highest saddle on the lowest route that was found from the adatom's lowest site to a copy of it, less that site's energy. On flat faces, mostly of metals, r²SCAN+rVV10's barriers have a median error of 26% against 87 measurements, which misses our mark of 20%. No strained, capped, alloyed or partly covered metal was among them."], "members": [{"member": "Co", "note": "Its own record lists a doubt.", "r²SCAN+rVV10": 0.761, "PBEsol": 1.18, "RPBE": 1.127}, {"member": "Cu", "r²SCAN+rVV10": 0.59, "PBEsol": 0.596, "RPBE": 0.599}, {"member": "Mo", "r²SCAN+rVV10": 1.11, "PBEsol": 1.178, "RPBE": 1.14}, {"member": "Ru", "r²SCAN+rVV10": 1.517, "PBEsol": 1.492, "RPBE": 1.516}, {"member": "W", "r²SCAN+rVV10": 1.364, "PBEsol": 1.318, "RPBE": 1.363}], "agreement": {"margin": 0.02, "all methods": {"on_each_member's_sign": {"agree": 5, "disagree": 0}, "on_each_pair's_order": {"agree": 9, "disagree": 0, "too_close_to_tell": 1}}, "PBEsol against r²SCAN+rVV10": {"on_each_member's_sign": {"agree": 5, "disagree": 0}, "on_each_pair's_order": {"agree": 9, "disagree": 0, "too_close_to_tell": 1}, "mean_difference": 0.0844, "mean_absolute_difference_as_percent_of_the_mean_size": 10.6, "mean_absolute_difference_in_changes_between_members_as_percent_of_their_mean_size": 41.6}, "RPBE against r²SCAN+rVV10": {"on_each_member's_sign": {"agree": 5, "disagree": 0}, "on_each_pair's_order": {"agree": 9, "disagree": 0, "too_close_to_tell": 1}, "mean_difference": 0.0806, "mean_absolute_difference_as_percent_of_the_mean_size": 7.6, "mean_absolute_difference_in_changes_between_members_as_percent_of_their_mean_size": 31.1}}}, {"quantity": "barrier for exchange with a surface atom, in eV", "methods_and_checks": ["Plane-wave PAW in the DFT code. Sites and paths were searched on a learned potential that was corrected to each member's first method, and were converged in every semilocal one, while any hybrid's values are single points. In an exchange the adatom takes a surface atom's place, and that atom becomes the adatom. On flat faces, mostly of metals, r²SCAN+rVV10's barriers have a median error of 26% against 87 measurements, which misses our mark of 20%. No strained, capped, alloyed or partly covered metal was among them."], "members": [{"member": "Co", "note": "Its own record lists a doubt.", "r²SCAN+rVV10": 0.626, "PBEsol": 0.81, "RPBE": 0.623}, {"member": "Cu", "r²SCAN+rVV10": 0.827, "PBEsol": 0.92, "RPBE": 0.639}, {"member": "Mo", "r²SCAN+rVV10": 0.692, "PBEsol": 0.717}, {"member": "Ru", "r²SCAN+rVV10": 1.569, "PBEsol": 1.659, "RPBE": 1.368}, {"member": "W", "r²SCAN+rVV10": 0.705, "PBEsol": 0.733}], "agreement": {"margin": 0.02, "all methods": {"on_each_member's_sign": {"agree": 5, "disagree": 0}, "on_each_pair's_order": {"agree": 6, "disagree": 2, "too_close_to_tell": 2}}, "PBEsol against r²SCAN+rVV10": {"on_each_member's_sign": {"agree": 5, "disagree": 0}, "on_each_pair's_order": {"agree": 7, "disagree": 2, "too_close_to_tell": 1}, "mean_difference": 0.084, "mean_absolute_difference_as_percent_of_the_mean_size": 9.5, "mean_absolute_difference_in_changes_between_members_as_percent_of_their_mean_size": 19.0}, "RPBE against r²SCAN+rVV10": {"on_each_member's_sign": {"agree": 3, "disagree": 0}, "on_each_pair's_order": {"agree": 2, "disagree": 0, "too_close_to_tell": 1}, "mean_difference": -0.131, "mean_absolute_difference_as_percent_of_the_mean_size": 13.0, "mean_absolute_difference_in_changes_between_members_as_percent_of_their_mean_size": 21.0}}}, {"quantity": "adsorption energy, in eV", "methods_and_checks": ["Plane-wave PAW in the DFT code. Sites and paths were searched on a learned potential that was corrected to each member's first method, and were converged in every semilocal one, while any hybrid's values are single points. An adsorption energy is from the clean slab and the free atom, and is negative where the atom binds. Against 26 measured adsorption energies of metal atoms, nearly all on metals, r²SCAN+rVV10's median error is 26% (0.53 eV; always guessing the measured median gives 15%), and it binds too strongly in 21. That misses our mark of 10%."], "members": [{"member": "Co", "note": "Its own record lists a doubt.", "r²SCAN+rVV10": -4.233, "PBEsol": -5.273, "RPBE": -4.098}, {"member": "Cu", "r²SCAN+rVV10": -3.881, "PBEsol": -3.804, "RPBE": -3.085}, {"member": "Mo", "r²SCAN+rVV10": -4.288, "PBEsol": -5.282, "RPBE": -4.09}, {"member": "Ru", "r²SCAN+rVV10": -6.447, "PBEsol": -7.307, "RPBE": -6.028}, {"member": "W", "r²SCAN+rVV10": -5.795, "PBEsol": -6.566, "RPBE": -5.427}], "agreement": {"margin": 0.02, "all methods": {"on_each_member's_sign": {"agree": 5, "disagree": 0}, "on_each_pair's_order": {"agree": 9, "disagree": 0, "too_close_to_tell": 1}}, "PBEsol against r²SCAN+rVV10": {"on_each_member's_sign": {"agree": 5, "disagree": 0}, "on_each_pair's_order": {"agree": 9, "disagree": 0, "too_close_to_tell": 1}, "mean_difference": -0.718, "mean_absolute_difference_as_percent_of_the_mean_size": 15.2, "mean_absolute_difference_in_changes_between_members_as_percent_of_their_mean_size": 36.7}, "RPBE against r²SCAN+rVV10": {"on_each_member's_sign": {"agree": 5, "disagree": 0}, "on_each_pair's_order": {"agree": 9, "disagree": 0, "too_close_to_tell": 1}, "mean_difference": 0.383, "mean_absolute_difference_as_percent_of_the_mean_size": 7.8, "mean_absolute_difference_in_changes_between_members_as_percent_of_their_mean_size": 23.1}}}]}